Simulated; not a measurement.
{"formula": "BiScO4", "space_group": "P2/c", "property": "spin–orbit splittings at the band edges", "method": {"name": "r²SCAN with spin–orbit coupling", "program": "dft", "known_error": "In our tests on 11 semiconductors with no atom heavier than tellurium, r²SCAN's split-off energies were typically 5% under the measured ones (in Carrier and Wei, arXiv:cond-mat/0403409), while its gaps are usually too narrow, and its spin splittings have had only one test against measurement (Sakano et al., arXiv:1205.3005)."}, "notes": ["The bands, and so the gap, were made self-consistent with spin–orbit coupling, with no atom moved.", "The crystal has an inversion, which with time reversal keeps every level twofold, so no band's spins are split.", "Coordinates of k are in the reciprocal axes of the conventional cell.", "The remaining notes are on the crystal's structure and ground state.", "The gap in r²SCAN is typically 20 to 30% too narrow, by our tests."], "structure": {"cell": {"a": 4.903, "b": 5.804, "c": 5.324, "beta": 91.31}, "sites": [["Bi", "2e", 0, 0.1751, 0.25], ["Sc", "2f", 0.5, 0.6643, 0.25], ["O", "4g", 0.2291, 0.1057, 0.9253], ["O", "4g", 0.2723, 0.3964, 0.4205]], "relaxed_in": "r²SCAN", "starting_structure": "a calculated one from the Open Quantum Materials Database"}, "values": {"r²SCAN_gap_without_the_coupling_eV": 1.56, "r²SCAN_gap_with_the_coupling_eV": 1.6, "valence_top_at": "near k = (0.39, 0, −0.14)", "conduction_bottom_at": "Γ", "valence_spin_splitting_meV": 0, "valence_spin_splitting_coefficient_α_eV_Å": 0, "conduction_spin_splitting_meV": 0, "conduction_spin_splitting_coefficient_α_eV_Å": 0}, "ground_state": {"method": "r²SCAN", "program": "dft", "energy_above_hull_meV_per_atom": 23, "magnetic_order": "none"}, "notes_on_the_results": {"notes": ["Without the coupling, neither edge is a threefold level that lies clear of the other bands, so no split-off energy is given."]}, "run_times": {"this_property": ["r²SCAN+SOC single point with band energies (12 atoms, 60 k-points, with a search for the band edges over many further k-points): 17 s on 16 vCPUs (Intel Xeon)."]}}